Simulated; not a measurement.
{"formula": "TbNi4P2", "space_group": "P4_2/mnm", "property": "orbital make-up of the electronic states", "method": {"name": "r²SCAN, with Löwdin's projections of the states", "program": "our DFT code", "known_error": "In our tests on 61 crystals, our DFT code and VASP agreed within 0.05 eV on a centre and 1 point on a share nine times in ten, but another choice of orbitals often changes a share by 10 to 60% of itself, and typically moves a centre by 0.1 eV, or by 0.3 for an early metal's d and 0.7 for a metal's p."}, "notes": ["Our DFT code projects the states on free atoms' orbitals, made orthogonal by Löwdin's method, and our own script averages over energy, so counts and shares are approximate.", "A shell's centre is the mean energy of the middle 80% of its filled states, over all its element's atoms, and its marks are the means around their 10% and 90% points. Its count includes its share of the bonds, so a formally empty shell has one too.", "Energies are from the Fermi level, and states are counted down to −12 eV, or −17 for Tb 5d and P 3p. A shell may have gaps between its marks, so its centre is a mean and needn't be a level. Weight in a distant band can pull a mark far out, and the centre too.", "Densities of states are of both spins, and are converged to about 5%, except beside narrow peaks and in dips. Those at the Fermi level are averaged over about 0.1 eV, so beside a steep edge they take in its tail.", "The rest of the states lies in shells that aren't named, such as most elements' outer s, or in no orbital, as between the atoms. Most metals' empty p shells aren't projected on, so their neighbours' counts and shares take in part of that weight.", "The d shell of Tb is wide enough to take in part of the neighbours' states, so its weight in the filled states and at the Fermi level can be too high.", "The remaining notes are on the crystal's structure and ground state.", "Tb is calculated as trivalent, with its 4f electrons held in the core, so their moment and levels are left out. Its PAW file is pslibrary's, regenerated with an added f projector that was set by agreement with VASP."], "values": {"filled_shells": {"Tb 5d": {"electrons_per_atom": 2.5, "centre_eV": null, "lower_mark_eV": null, "upper_mark_eV": -0.7}, "Ni 3d": {"electrons_per_atom": 8.8, "centre_eV": -2.15, "lower_mark_eV": -4.1, "upper_mark_eV": -0.7}, "P 3p": {"electrons_per_atom": 3.8, "centre_eV": -4.97, "lower_mark_eV": -6.9, "upper_mark_eV": -1.6}}, "states_at_the_fermi_level_per_eV_per_atom": 0.73, "mean_states_per_eV_per_atom_in_ranges_from_the_fermi_level": {"−1.5 to 0 eV": 1.2, "−0.3 to 0 eV": 0.72, "0 to 0.3 eV": 0.7, "0 to 1.5 eV": 0.4}, "shares_at_the_fermi_level_percent": {"Ni 3d": 69, "P 3p": 15, "Tb 5d": 10, "the rest": 5}, "states_at_the_fermi_level_per_eV_per_atom_of_its_element": {"Tb 5d": 0.52, "Ni 3d": 0.88, "P 3p": 0.39}}, "structure": {"cell": {"a": 7.072, "c": 3.571}, "sites": [["Tb", "2a", 0, 0, 0], ["Ni", "8i", 0.163, 0.5843, 0], ["P", "4f", 0.2792, 0.2792, 0]], "relaxed_in": "r²SCAN", "starting_structure": "a calculated one from the Materials Project"}, "ground_state": {"method": "r²SCAN", "program": "our DFT code", "energy_above_hull_meV_per_atom": 12, "magnetic_order_without_4f_moments": "none"}, "notes_on_the_results": {"notes": ["Part of Tb 5d lies far down, among the s bands, which pull its lower mark down to −10.1 eV, and can pull its centre too, which comes out at −3.68 eV, so neither is given as a value.", "Within 1.5 eV of the Fermi level the density of states, per eV and atom and averaged over about 0.1 eV, is highest (1.91) at −1.15 eV. Within 1.5 eV of the Fermi level it is lowest (0.18) at +0.75 eV."]}, "run_times": {"this_property": ["Our DFT code, r²SCAN single point with density of states (14 atoms, 250 k-points, 1,800-point k-mesh for the density of states): 24 s on 16 vCPUs (AMD EPYC)."]}}